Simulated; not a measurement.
{"formula": "ZnS", "space_group": "P6_3mc", "property": "phonon spectrum", "method": {"name": "harmonic phonons by finite displacements in r²SCAN", "program": "The DFT code for the forces and phonopy 4.13 for the interpolation, with our own scripts for the force constants and sums", "known_error": "In our tests of r²SCAN on insulators without moments, the highest optical frequency at Γ, without any longitudinal shift, was typically 1.3% from the measured one (91 crystals) and the entropy at 298 K 1.2% (62), with nine in ten within about 6 and 4%, but one soft polar mode was 30% too low."}, "notes": ["The force constants are from frozen waves at 8 distinct wavevectors, on a superlattice that is at least 15 Å across.", "The LO–TO splitting is from Born charges and ε∞ found by perturbation theory with r²SCAN.", "The optical frequencies at Γ are without the shift of the longitudinal modes.", "The sums over the modes are given whether or not the crystal survives to each temperature, and leave out anharmonicity and thermal expansion.", "An instability between the calculated wavevectors could be missed, as could a weak one to a uniform strain.", "The Debye temperature is that of a Debye spectrum with the same mean frequency, and can lie far from the usual one, which rests on the sound waves.", "The dispersion's lines are in the reciprocal axes of the conventional cell, and run from Γ up to the wave that doubles the primitive cell. A point with * is interpolated, which is least sure for the lowest branches, and can make a real mode imaginary. At ζ = 0 the longitudinal modes have their shift for that direction.", "The remaining notes are on the crystal's structure and ground state.", "The gap in r²SCAN is typically 20 to 30% too narrow, by our tests."], "structure": {"cell": {"a": 3.809, "c": 12.466}, "sites": [["Zn", "2a", 0, 0, 0], ["Zn", "2b", "1/3", "2/3", 0.2499], ["S", "2a", 0, 0, 0.1871], ["S", "2b", "1/3", "2/3", 0.4375]], "relaxed_in": "r²SCAN", "starting_structure": "a measured one from the Crystallography Open Database"}, "values": {"has_imaginary_modes": false, "highest_frequency_cm-1": 343, "optical_frequencies_at_gamma_cm-1": [57, 57, 58, 58, 72, 72, 141, 143, 196, 272, 274, 274, 277, 277, 282, 282, 285, 285, 339, 339, 340], "highest_longitudinal_frequency_at_gamma_cm-1": 343, "frequencies_at_zone_boundary_cm-1": {"A": [34, 34, 34, 34, 69, 69, 69, 69, 78, 78, 183, 183, 275, 275, 275, 275, 284, 284, 284, 284, 338, 338, 342, 342], "M": [72, 79, 87, 87, 88, 93, 110, 111, 186, 187, 202, 207, 289, 290, 297, 299, 304, 306, 307, 311, 327, 331, 336, 338], "L": [78, 78, 91, 91, 92, 92, 103, 103, 190, 190, 202, 202, 291, 291, 297, 297, 304, 304, 310, 310, 328, 328, 337, 337]}, "dispersion_cm-1": {"(ζ, 0, 0)": {"ζ = 0": [0, 0, 0, 57, 57, 58, 58, 72, 72, 141, 143, 196, 272, 274, 277, 277, 282, 282, 285, 285, 339, 339, 340, 342], "ζ = 1/8*": [33, 33, 65, 66, 68, 78, 81, 81, 93, 142, 144, 191, 274, 276, 281, 284, 286, 289, 290, 294, 337, 338, 338, 341], "ζ = 1/4": [57, 62, 79, 79, 88, 92, 93, 117, 128, 163, 164, 187, 281, 281, 287, 291, 297, 297, 300, 307, 335, 335, 338, 340], "ζ = 3/8*": [69, 78, 85, 87, 90, 92, 97, 119, 166, 185, 190, 198, 286, 288, 294, 297, 303, 304, 304, 311, 331, 333, 337, 340], "ζ = 1/2": [72, 79, 87, 87, 88, 93, 110, 111, 186, 187, 202, 207, 289, 290, 297, 299, 304, 306, 307, 311, 327, 331, 336, 338]}, "(ζ, ζ, 0)": {"ζ = 0": [0, 0, 0, 57, 57, 58, 58, 72, 72, 141, 143, 196, 272, 274, 277, 277, 282, 282, 285, 285, 339, 339, 340, 342], "ζ = 1/6*": [69, 78, 89, 90, 91, 94, 101, 117, 135, 168, 169, 187, 283, 289, 294, 296, 296, 298, 306, 307, 334, 335, 336, 337], "ζ = 1/4": [85, 90, 90, 102, 105, 111, 114, 119, 168, 187, 190, 191, 292, 294, 299, 302, 304, 305, 314, 315, 330, 332, 336, 338], "ζ = 1/3*": [82, 94, 94, 110, 112, 112, 119, 119, 180, 189, 189, 198, 294, 299, 299, 299, 307, 307, 318, 320, 329, 329, 340, 340], "ζ = 1/2": [72, 79, 87, 87, 88, 93, 110, 111, 186, 187, 202, 207, 289, 290, 297, 299, 304, 306, 307, 311, 327, 331, 336, 338]}, "(0, 0, ζ)": {"ζ = 0": [0, 0, 0, 57, 57, 58, 58, 72, 72, 141, 143, 196, 274, 274, 277, 277, 282, 282, 285, 285, 338, 339, 340, 343], "ζ = 1/8*": [9, 9, 20, 53, 53, 62, 62, 72, 72, 128, 155, 195, 274, 274, 277, 277, 282, 282, 285, 285, 338, 339, 341, 343], "ζ = 1/4*": [18, 18, 40, 47, 47, 65, 65, 71, 71, 113, 166, 193, 274, 274, 276, 276, 283, 283, 285, 285, 338, 339, 341, 343], "ζ = 3/8*": [26, 26, 41, 41, 59, 67, 67, 70, 70, 96, 175, 189, 275, 275, 276, 276, 283, 283, 284, 284, 338, 338, 341, 342], "ζ = 1/2": [34, 34, 34, 34, 69, 69, 69, 69, 78, 78, 183, 183, 275, 275, 275, 275, 284, 284, 284, 284, 338, 338, 342, 342]}}, "density_of_states": {"bin_width_cm-1": 20, "percent_of_modes": [0, 0, 2, 6, 15, 11, 1, 2, 4, 9, 1, 0, 0, 1, 18, 14, 16, 0]}, "mean_frequency_cm-1": 214, "mean_frequency_by_element_cm-1": {"Zn": 151, "S": 277}, "debye_temperature_of_the_mean_frequency_K": 410, "widest_gap_cm-1": 65, "branch_groups": [{"branches": 12, "range_cm-1": [0, 207], "kinetic_energy_percent": {"Zn": 84, "S": 16}}, {"branches": 8, "range_cm-1": [272, 320], "kinetic_energy_percent": {"S": 82, "Zn": 18}}, {"branches": 4, "range_cm-1": [327, 343], "kinetic_energy_percent": {"S": 88, "Zn": 12}}], "zero_point_energy_meV_per_atom": 39.8, "vibrational_free_energy_meV_per_atom": {"50 K": 39, "100 K": 36, "200 K": 21, "298 K": -5, "600 K": -125, "1000 K": -342}, "vibrational_entropy_J_per_K_mol_atoms": {"50 K": 2.9, "100 K": 9.1, "200 K": 20.6, "298 K": 29.2, "600 K": 45.7, "1000 K": 58.2}, "isochoric_heat_capacity_J_per_K_mol_atoms": {"50 K": 5.8, "100 K": 12.7, "200 K": 20.0, "298 K": 22.5, "600 K": 24.3, "1000 K": 24.7}, "isochoric_specific_heat_at_298_K_J_per_g_K": 0.461, "mean_on_site_force_constant_N_per_m": {"Zn": 112, "S": 157}, "rms_displacement_along_one_axis_at_298_K_Å": {"Zn": 0.102, "S": 0.089}, "rms_displacement_along_one_axis_at_0_K_Å": {"Zn": 0.047, "S": 0.049}, "rms_displacement_by_axis_at_298_K_Å": {"Zn": {"c": 0.102, "perpendicular to c": 0.102}, "S": {"c": 0.089, "perpendicular to c": 0.09}}}, "measured": ["Measured on ZnS (cubic, F-43m): Debye temperature 315 K (300 K).", "Measured on ZnS (β (cubic), F-43m): Debye temperature 340 K (single crystal).", "Measured on ZnS (phase not stated): heat capacity 45.8 J/(mol K) (CVD material).", "Measured on ZnS (sphalerite, F-43m): heat capacity 46 J/(mol K).", "Measured on ZnS (sphalerite, F-43m): heat capacity 10.8 cal/(mol K), or 22.6 J/(K·mol of atoms) (298 K).", "Measured on ZnS (F-43m): highest zone-centre phonon 278 cm⁻¹ (at 16 K, by Raman scattering).", "Measured on ZnS (F-43m): highest zone-centre phonon 277 cm⁻¹ (Raman scattering at room temperature).", "Measured on ZnS (F-43m): standard entropy 57.7 J/(mol K) (298 K, more stable of two crystalline forms).", "Measured on ZnS (sphalerite, F-43m): standard entropy 57.7 J/(mol K) (298.15 K).", "Measured on ZnS (phase not stated): standard entropy 57.7 J/(mol K) (298 K).", "Measured on ZnS (zincblende, F-43m): zone-centre LO phonon 351 cm⁻¹ (Raman).", "Measured on ZnS (β, F-43m): zone-centre LO phonon 352 cm⁻¹.", "Measured on ZnS (phase not stated): zone-centre LO phonon 10.47 THz."], "ground_state": {"method": "r²SCAN", "program": "dft", "energy_above_hull_meV_per_atom": 0, "magnetic_order": "none"}, "notes_on_the_results": {"notes": ["The zone's boundary is listed only where a wave doubles the cell. The softest mode there has 69% of its kinetic energy on Zn and 31% on S, and moves the atoms mostly perpendicular to c."]}, "run_times": {"this_property": ["r²SCAN single point, 9 runs (8 atoms, 192 k-points): 10 to 20 s each on 4 vCPUs (AMD EPYC), summing to 2.6 min.", "r²SCAN single point, 49 runs: from 7 s (16 atoms, 96 k-points) to 39 s (32 atoms, 48 k-points) on 16 vCPUs, summing to 15 min.", "r²SCAN DFPT permittivity and Born charges with their ground state (8 atoms, 147 k-points, further k-points of its own for the field's response): 12 s on 16 vCPUs (AMD EPYC).", "phonopy, phonon spectrum and thermal properties from given force constants (8 atoms): 2 s on 4 vCPUs (AMD EPYC).", "phonopy, phonon density of states from given force constants (8 atoms): 2 s on 4 vCPUs (Intel Xeon).", "phonopy, phonon dispersion from given force constants (8 atoms): 1 s on 4 vCPUs (Intel Xeon).", "Together these used 4.2 vCPU-hours."]}}